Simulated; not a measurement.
{"formula": "GaCrIrO6", "space_group": "P4_2nm", "property": "relaxed structure and formation energy", "method": {"name": "r²SCAN+U (U = 1 eV on Cr)", "program": "our DFT code", "known_error": "On oxides and halides with a U in our tests, it missed measured formation enthalpies by 0.03 eV per atom and volumes by 1% on average. Its competing phases and elements may have used any of our builds. Put on one zero, their energies agreed within 0.13 meV per atom in nine of ten, but about one magnetic run in fifty ended in another state."}, "notes": ["A learned potential took the relaxation's first steps, and DFT finished it. No distortion of lower symmetry was looked for, except any that an order of spins or orbitals brings, so the crystal may be unstable against one.", "The values with spin–orbit coupling rest on a further run, with no atom moved and the spins started along c. All the others leave it out. In our tests on six compounds, our DFT code and VASP differed by 0.01 eV per atom on average in the coupling's effect on the formation energy.", "The hull is built from a list of measured and predicted phases of these elements, in the same method. Most of those were relaxed by a learned potential and then loosely by DFT, which in a few left the potential's cell as it was.", "The energies of the metals with a U, and of O₂, F₂ and Cl₂, each have a shift that is fitted to measured formation enthalpies.", "A label such as O1 counts that element's sites, in the structure's order.", "Our list of phases has no other structure of this formula, so none was compared.", "Its gap is called direct or indirect in the zone of the magnetic cell, which is twice as large as the crystal's primitive cell and folds its bands.", "With spin–orbit coupling a gap in r²SCAN+U is usually too narrow, so it needn't be nearer the real one than the gap without.", "The magnetic orders were compared without spin–orbit coupling, which is strong on Ir, and can change which is lowest.", "r²SCAN+U can choose the wrong magnetic order, or give one to a crystal that really has none."], "caution": "Some of these results are doubtful; see the notes after them.", "structure": {"cell": {"a": 4.478, "c": 9.069}, "sites": [["Ga", "2a", 0, 0, 0], ["Cr", "2a", 0, 0, 0.3327], ["Ir", "2a", 0, 0, 0.6674], ["O", "4c", 0.1926, 0.1926, 0.4986], ["O", "4c", 0.1966, 0.1966, 0.8323], ["O", "4c", 0.199, 0.199, 0.1683]], "relaxed_in": "r²SCAN+U (U = 1 eV on Cr)", "before_relaxation": {"source": "a calculated one from the Alexandria database", "space_group": "P4_2nm", "cell": {"a": 4.554, "c": 9.225}, "sites": [["Ga", "2a", 0, 0, 0], ["Cr", "2a", 0, 0, 0.3326], ["Ir", "2a", 0, 0, 0.6669], ["O", "4c", 0.1931, 0.1931, 0.501], ["O", "4c", 0.1938, 0.1938, 0.8312], ["O", "4c", 0.2015, 0.2015, 0.1669]]}}, "values": {"formation_energy_eV_per_atom": -1.645, "energy_above_hull_meV_per_atom": 20, "band_gap_eV": 0.26, "gap_is_direct": true, "least_direct_gap_eV": 0.26, "density_g_per_cm3": 7.49, "volume_Å3_per_atom": 10.1, "magnetic_order": "antiferromagnetic", "kind_of_order_is_decided_in_this_method": true, "net_moment_μB_per_formula_unit": 0.0, "formation_energy_with_spin_orbit_eV_per_atom": -1.658, "band_gap_with_spin_orbit_eV": 0.0, "dimensions_of_bonding": 3, "is_polar": true, "nearest_neighbours_Å": {"Ir–O": 1.91, "Cr–O": 1.92, "Ga–O": 1.95}, "neighbours": {"Ga": "6 O (2 at 1.95, 2 at 1.97 and 2 at 1.98 Å) [GaO₆ octahedron, angles 79 to 101°]", "Cr": "6 O (2 at 1.92, 2 at 1.94 and 2 at 1.95 Å) [CrO₆ octahedron, angles 78 to 101°]", "Ir": "6 O (2 at 1.91, 2 at 1.95 and 2 at 1.96 Å) [IrO₆ octahedron, angles 77 to 102°]", "O1": "1 Cr at 1.94 Å, 1 Ga at 1.95 Å and 1 Ir at 1.96 Å", "O2": "1 Cr at 1.92 Å, 1 Ir at 1.95 Å and 1 Ga at 1.97 Å", "O3": "1 Ir at 1.91 Å, 1 Cr at 1.95 Å and 1 Ga at 1.98 Å"}, "shortest_distances_of_other_pairs_Å": {"Ga–Ir": 3.02, "Ga–Cr": 3.02, "Cr–Ir": 3.04}, "lowest_mixture_of_other_formulas": [{"formula": "CrIrO4", "space_group": "Cmmm", "share_of_atoms": 0.667, "formation_energy_eV_per_atom": -1.591, "structure_is_from": "the Materials Project"}, {"formula": "Ga2O3", "space_group": "C2/m", "share_of_atoms": 0.278, "formation_energy_eV_per_atom": -2.176, "structure_is_from": "the Materials Project"}, {"formula": "O2", "share_of_atoms": 0.056}], "energy_above_that_mixture_meV_per_atom": 20}, "notes_on_the_results": {"notes": ["Through its 6 O, Ga shares edges with 1 Cr and 1 Ir, and corners with 4 Cr and 4 Ir. Through its 6 O, Cr shares edges with 1 Ga and 1 Ir, and corners with 4 Ga and 4 Ir. Through its 6 O, Ir shares edges with 1 Ga and 1 Cr, and corners with 4 Ga and 4 Cr.", "The formation energy is relative to α-Ga, Cr's fitted energy, fcc Ir and O₂'s fitted energy.", "Occupations of the d shells' natural orbitals, out of 1 for each spin, with U = 1 eV on Cr: Cr, majority 0.98, 0.90, 0.78, 0.37, 0.34 and minority 0.28, 0.27, 0.13, 0.11, 0.07.", "The electrons with a U may settle in several states, and this is the lowest that a search found in this cell.", "With spin–orbit coupling any gap is at most 0.05 eV.", "The crystal has moments on Ir, which has no U, and in our tests on such compounds so narrow a gap in r²SCAN+U was typically a seventh of HSE06's."]}, "run_times": {"relaxation_and_ground_state": ["The learned potential PET-OMat, first guess at the structure, which DFT may not use (18 atoms): 11 s on 4 vCPUs (AMD EPYC).", "Our DFT code, r²SCAN+U single point, 25 runs: from 13 s (18 atoms, 100 k-points, light settings) to 57 s (36 atoms, 3×3×3 k-mesh, spin-polarised, light settings) on 4 vCPUs (AMD EPYC), summing to 13 min.", "Our DFT code, r²SCAN+U single point, 14 runs (spin-polarised): from 14 s (36 atoms, 75 k-points, light settings) to 74 s (36 atoms, 120 k-points) on 16 vCPUs (AMD EPYC), summing to 6.0 min.", "Our DFT code, r²SCAN+U search for the lowest filling of the orbitals, 2 runs (spin-polarised, light settings): 26 s (36 atoms, 9 k-points) and 1.9 min (18 atoms, 16 k-points) on 4 vCPUs (AMD EPYC).", "Our DFT code, r²SCAN+U relaxation, 6 runs: from 15 s (18 atoms, 196 k-points, 8 steps) to 63 s (36 atoms, 120 k-points, spin-polarised, 2 steps) on 16 vCPUs (AMD EPYC), summing to 3.9 min.", "Our DFT code, r²SCAN+U single point (18 atoms, 100 k-points, spin-polarised, light settings): 4.7 min on 4 vCPUs (AMD EPYC).", "Our DFT code, r²SCAN+U single point with band energies, 4 runs (36 atoms, spin-polarised): from 19 s (32 k-points, bands at 10 k-points) to 48 s (100 k-points, bands at 40 k-points) on 16 vCPUs (AMD EPYC), summing to 2.3 min.", "Our DFT code, r²SCAN+U+SOC single point with band energies (36 atoms, 32 k-points, bands at 10 k-points): 44 s on 16 vCPUs (AMD EPYC).", "Together these used 4.8 vCPU-hours."]}}